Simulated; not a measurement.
{"formula": "PdTiTe4", "space_group": "P2/m", "property": "band gap", "method": {"name": "HSE06, without phonons or spin–orbit coupling", "program": "dft", "known_error": "In our tests HSE06 left no gap in two magnets that are measured to have one of about 1 eV or more."}, "notes": ["The calculation keeps the crystal's symmetry, so it could miss a gap that needs orbitals or charges to order, or atoms to pair."], "caution": "The crystal's structure or ground state is in some doubt; see the notes after the results.", "values": {"band_gap_eV": 0.0}, "structure": {"cell": {"a": 6.061, "b": 3.938, "c": 6.714, "beta": 90.28}, "sites": [["Pd", "1a", 0, 0, 0], ["Ti", "1f", 0, 0.5, 0.5], ["Te", "2m", 0.2675, 0, 0.3357], ["Te", "2n", 0.2465, 0.5, 0.8403]], "relaxed_in": "r²SCAN+rVV10", "starting_structure": "a calculated one from the Alexandria database"}, "ground_state": {"method": "r²SCAN+rVV10", "program": "dft", "energy_above_hull_meV_per_atom": 82, "band_gap_eV": 0.0, "band_gap_with_spin_orbit_eV": 0.0, "magnetic_order": "ferromagnetic", "kind_of_order_is_decided_in_this_method": false}, "notes_on_the_results": {"notes": ["Neither spin has a gap at the Fermi level in HSE06.", "The remaining notes are on the crystal's structure and ground state.", "The magnetic order is undecided, since the lowest states are too close to rank with confidence. DFT often gives a metal weak moments that the real one lacks, so this one's may not be real."]}, "run_times": {"this_property": ["HSE06 single point with band energies, 2 runs (6 atoms, 96 k-points, bands at 8 k-points, spin-polarised): 90 s to 3.0 min each on 16 vCPUs (Intel Xeon).", "PBEsol+U single point, 5 runs (6 atoms, 18 k-points, spin-polarised): 5 to 12 s each on 4 vCPUs (Intel Xeon), summing to 35 s.", "PBEsol+U search for the lowest filling of the orbitals (6 atoms, 18 k-points, spin-polarised, light settings): 89 s on 4 vCPUs (Intel Xeon).", "PBEsol+U single point (6 atoms, 18 k-points, spin-polarised): 14 s on 4 vCPUs (Intel Xeon).", "Together these used 81 vCPU-minutes."]}}